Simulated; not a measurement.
{"formula": "ThFeAsN", "space_group": "P4/nmm", "property": "lattice thermal conductivity", "of": {"temperature_K": 300}, "method": {"name": "the phonons' Boltzmann equation with three-phonon, four-phonon and isotope scattering but none by spins, and wave-like tunnelling between branches, on forces from r²SCAN", "program": "The DFT code, phono3py 4.13 and FourPhonon 1.3, with our own scripts for the force constants", "known_error": "In our test of r²SCAN near 300 K on 44 crystals that are bonded in three dimensions, it lay typically 13% above single crystals' measured values and 50% above polycrystals', and one in ten was off by a factor of 2. None of those was a metal or a magnet, or held hydrogen."}, "notes": ["The conductivity is a mean over directions, for the perfect lattice as it is at 0 K, whether or not that survives to this temperature.", "The force constants were fitted to the forces in 48 randomly displaced supercells, with Born charges found by perturbation theory with PBEsol+U, on the crystal as relaxed in that, with a U of 3.5 eV on Fe.", "The strongest bonds set the cubic forces' share, which says little of a loosely held atom.", "The carriers' medians are weighted by the heat that each mode carries, and that of the free path needn't be the product of the other two. These medians follow whichever modes still carry the heat, so more scattering can raise them.", "The carriers' speed along a direction is only its part that way, and the figures that name no direction are of the mean.", "Branches are counted from the lowest at each wavevector.", "The phonons' mesh has 1,183 wavevectors, and a listed mode's share of the heat is that of all its equivalent wavevectors together. The modes nearest Γ also stand for the longer waves that the mesh misses, so their shares, and those of the lowest frequencies, depend on the mesh.", "The grains' walls are taken to scatter every phonon. The values by axis within one grain include tunnelling.", "The crystal is taken as perfectly ordered, and any mixing of its elements on one kind of site, as in a solid solution, would usually lower the conductivity, and greatly if their masses differ widely.", "The heat capacity and the diffusivity too are the vibrations' alone.", "Wavevectors q are in the reciprocal axes of the conventional cell.", "The vibrations are calculated without spin–orbit coupling, which can shift them with such heavy atoms.", "The remaining notes are on the crystal's structure and ground state.", "In square sheets of Fe in tetrahedra, r²SCAN gives moments that are too large, and often a gap. Real crystals with such sheets are mostly metals, with smaller moments or, as in FeSe and LiFeAs, no magnetic order.", "r²SCAN can choose the wrong magnetic order, or give one to a crystal that really has none."], "caution": "Some of these results are doubtful; see the notes after them.", "structure": {"origin_choice": 2, "cell": {"a": 4.059, "c": 8.803}, "sites": [["Th", "2c", 0.25, 0.25, 0.3683], ["Fe", "2a", 0.75, 0.25, 0], ["As", "2c", 0.25, 0.25, 0.8445], ["N", "2b", 0.75, 0.25, 0.5]], "relaxed_in": "r²SCAN", "starting_structure": "a calculated one from the Open Quantum Materials Database"}, "values": {"conductivity_W_per_m_K": 14, "conductivity_by_axis_W_per_m_K": {"a": 20, "b": 20, "c": 4.3}, "isotopically_pure_conductivity_W_per_m_K": 14, "conductivity_in_100_nm_grains_W_per_m_K": 8.6, "conductivity_by_axis_within_one_100_nm_grain_W_per_m_K": {"a": 12, "b": 12, "c": 1.5}, "frequency_below_which_heat_is_carried_in_100_nm_grains_cm-1": {"50%": 84, "90%": 423}, "percent_of_heat_by_the_lowest_three_branches_in_100_nm_grains": 49, "lattice_thermal_diffusivity_mm2_per_s": 7.2, "isochoric_heat_capacity_MJ_per_m3_K": 2.01, "heat_carriers": {"median_free_path_nm": 50, "median_speed_km_per_s": 2.1, "median_lifetime_ps": 26, "percent_of_heat_capacity_that_carries_half_the_heat": 3.5}, "heat_carriers_along_the_best_direction": {"median_speed_km_per_s": 1.8, "median_lifetime_ps": 24, "percent_of_heat_capacity_that_carries_half_the_heat": 2.7}, "heat_carriers_along_the_worst_direction": {"median_speed_km_per_s": 1.7, "median_lifetime_ps": 100, "percent_of_heat_capacity_that_carries_half_the_heat": 0.13}, "frequency_below_which_heat_is_carried_cm-1": {"50%": 63, "90%": 386}, "percent_of_heat_by_frequency_cm-1": {"0 to 50": 40, "50 to 100": 34, "100 to 150": 9, "150 to 200": 4, "200 to 250": 1, "250 to 300": 0, "300 to 350": 0, "350 to 400": 4, "400 to 450": 4, "over 450": 4}, "percent_of_heat_by_branch": {"1": 22, "2": 22, "3": 22, "4": 4, "5": 3, "6": 1, "7 to 24": 27}, "modes_that_carry_the_most_heat": [{"branch": 3, "at": "q = (1/13, 0, 0)", "equivalent_wavevectors": 4, "frequency_cm-1": 29, "speed_km_per_s": 4.5, "lifetime_ps": 200, "percent_of_heat": 5.4}, {"branch": 3, "at": "q = (1/13, 0, 1/7)", "equivalent_wavevectors": 8, "frequency_cm-1": 34, "speed_km_per_s": 4.0, "lifetime_ps": 82, "percent_of_heat": 2.8}, {"branch": 3, "at": "q = (0, 0, 1/7)", "equivalent_wavevectors": 2, "frequency_cm-1": 19, "speed_km_per_s": 3.4, "lifetime_ps": 330, "percent_of_heat": 2.0}, {"branch": 2, "at": "q = (1/13, 0, 0)", "equivalent_wavevectors": 4, "frequency_cm-1": 20, "speed_km_per_s": 3.1, "lifetime_ps": 140, "percent_of_heat": 1.8}, {"branch": 2, "at": "q = (1/13, 0, 1/7)", "equivalent_wavevectors": 8, "frequency_cm-1": 22, "speed_km_per_s": 2.9, "lifetime_ps": 86, "percent_of_heat": 1.6}, {"branch": 2, "at": "q = (1/13, 1/13, 0)", "equivalent_wavevectors": 4, "frequency_cm-1": 25, "speed_km_per_s": 2.7, "lifetime_ps": 190, "percent_of_heat": 1.6}, {"branch": 3, "at": "q = (1/13, 1/13, 1/7)", "equivalent_wavevectors": 8, "frequency_cm-1": 45, "speed_km_per_s": 4.1, "lifetime_ps": 47, "percent_of_heat": 1.5}, {"branch": 2, "at": "q = (1/13, 1/13, 1/7)", "equivalent_wavevectors": 8, "frequency_cm-1": 27, "speed_km_per_s": 2.6, "lifetime_ps": 100, "percent_of_heat": 1.3}], "heat_capacity_weighted_anharmonic_linewidth_percent_of_frequency": 0.84, "cubic_forces_at_classical_thermal_displacements_percent_of_harmonic": 15, "four_phonon_percent_of_heat_carrying_phonons_scattering": 14, "tunnelling_percent_of_conductivity": 0}, "ground_state": {"method": "r²SCAN", "program": "dft", "energy_above_hull_meV_per_atom": 0, "magnetic_order": "antiferromagnetic"}, "notes_on_the_results": {"notes": ["The forces are those of the antiferromagnetic state that was calculated, at 0 K. Its spins then have less symmetry than the crystal, so the fit averages the force constants over their domains, and misses the harmonic forces by 7.5%. Heat that the spins carry is left out, and so is their scattering of phonons. That scattering would lower the lattice's part, above all where the spins are disordered. In our test at 300 K, MnF₂, MnO and MnTe, and NiO and Fe₂O₃ with a U, came out at 0.7 to 1.4 times their measured conductivities, but Cr₂O₃ at 3.4 times.", "The conductivity would be 22% higher without four-phonon scattering, and 3% lower in the relaxation-time approximation.", "Our own correction for the longest sound waves, which phono3py's mesh samples poorly, gives 9% of the conductivity.", "By the fitted force constants, the lowest optical mode at Γ is 60 cm⁻¹, moving the atoms mostly perpendicular to c, with 34% of its kinetic energy on As, 33% on Th and 32% on Fe; and the lowest mode of the waves that double the cell, at Z, is 32 cm⁻¹, moving the atoms mostly perpendicular to c, with 93% of its kinetic energy on Th. Under 40 cm⁻¹ the fit can be off by tens of cm⁻¹, and can hide a weak instability. A mode can be low because its atoms are heavy, so these shares needn't show which atom is held most loosely.", "A separate calculation of its harmonic spectrum, by frozen waves, found no imaginary mode at its own wavevectors.", "The remaining notes are on the crystal's structure and ground state.", "In its magnetic order, a distortion strains the crystal by up to 0.8%, which is averaged out in the structure that is given."]}, "run_times": {"this_property": ["Drawing of randomly displaced supercells: 1 s on 4 vCPUs (AMD EPYC).", "r²SCAN single point, 52 runs (spin-polarised): from 47 s (48 atoms, 18 k-points) to 7.3 min (80 atoms, 48 k-points) on 16 vCPUs, summing to 2.0 h.", "PBEsol+U single point, 5 runs (16 atoms, spin-polarised): from 11 s (24 k-points, light settings) to 34 s (147 k-points) on 4 vCPUs (AMD EPYC), summing to 89 s.", "PBEsol+U single point (16 atoms, 192 k-points, spin-polarised): 21 s on 16 vCPUs (AMD EPYC).", "PBEsol+U search for the lowest filling of the orbitals, 2 runs (16 atoms, 9 k-points, spin-polarised, light settings): 6 to 27 s each on 4 vCPUs (AMD EPYC).", "PBEsol+U relaxation (16 atoms, 64 k-points, spin-polarised, 6 steps): 13 s on 16 vCPUs (AMD EPYC).", "PBEsol+U single point with band energies, 3 runs (16 atoms, 147 k-points, spin-polarised): from 17 s (bands at 15 k-points) to 32 s (bands at 94 k-points) on 16 vCPUs (AMD EPYC), summing to 67 s.", "PBEsol+U DFPT permittivity and Born charges with their ground state (16 atoms, 147 k-points, further k-points of its own for the field's response, spin-polarised): 12 min on 16 vCPUs (AMD EPYC).", "phono3py and FourPhonon, phonon Boltzmann transport with three-phonon scattering and randomly sampled four-phonon processes, after a fit of force constants to given forces (8 atoms, 1,183 three-phonon q-points): 2.3 min on 16 vCPUs (AMD EPYC).", "Together these used 37 vCPU-hours."]}}